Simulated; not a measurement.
{"formula": "NiTiO3", "space_group": "R-3", "property": "the electronic and static permittivities, Born charges and optical vibrations at Γ", "method": {"name": "the dielectric response, starting from the crystal as relaxed in PBE0", "program": "our DFT code", "run_in": "PBE0", "as_run": ["Our DFT code calculated the response to a field and the vibrations at Γ by perturbation theory in PBE0, for the relaxed crystal, in its magnetic order. The force constants come from a coarser k-mesh than usual, on which soft polar vibrations come out too soft."], "by_quantity": ["birefringence: PBE0, of the electrons alone, at long wavelengths; in size", "refractive index: PBE0, of the electrons alone, at long wavelengths"], "in_general": "Perturbation theory gives the electronic permittivity and, except in most magnets, the Born charges. Where it can't take the ground state's functional, another stands in. Harmonic vibrations give the ions' part. Against measurements, r²SCAN's electronic permittivity was typically 5% off (HSE06's 2%), at worst 31% high or 66% low, and the top frequency 3%. Across 120 crystals, r²SCAN's static permittivity was typically 4% off below 20, and 21% above. Our DFT code gives the electrons' response and force constants. A repeat uses VASP. Our own scripts take slopes where runs give only forces or Berry phases, impose symmetry and sum rules, find the modes, and apply Gonze and Lee's formulas."}, "notes": ["Our DFT code calculated the response to a field and the vibrations at Γ by perturbation theory in PBE0, for the relaxed crystal, in its magnetic order. The force constants come from a coarser k-mesh than usual, on which soft polar vibrations come out too soft."], "values": {"electronic_permittivity": 5.05, "static_permittivity": 18.7, "refractive_index": 2.247, "birefringence": 0.148, "lowest_optical_vibration_at_Γ_in_cm⁻¹": 192, "highest_vibration_at_Γ_without_the_longitudinal_shift_in_cm⁻¹": 726, "highest_vibration_at_Γ_with_the_longitudinal_shift_in_cm⁻¹": 796}, "structure": {"cell": {"a": 5.021, "c": 13.784}, "sites": [["Ni", "6c", 0, 0, 0.1499], ["Ti", "6c", 0, 0, 0.3561], ["O", "18f", 0.0174, 0.702, 0.2537]], "relaxed_in": "PBE0", "starting_structure": "a measured one from the Crystallography Open Database"}, "notes_on_the_results": {"notes": ["Electronic permittivity ε∞, with the ions held: 5.27 in the plane of a and b and 4.61 along c, with a mean of 5.05. Well below the gap and above the vibrations, the mean gives a refractive index of 2.247, and the birefringence is 0.148, with the lower index for a field along c.", "Born charges in e, as means over directions: Ni +2.35, Ti +5.12 (principal values +3.84, +5.76 and +5.76), O −2.49 (principal values −3.73, −2.39 and −1.35).", "Static permittivity, with the ions free and the cell held: 21.3 in the plane of a and b and 13.6 along c, with a mean of 18.7. Of the 13.7 that the ions add to the mean, 7.05 comes from the vibration at 306 cm⁻¹ (kinetic energy 80% O and 12% Ni), 1.93 from that at 541 cm⁻¹ (87% O and 12% Ti) and 1.84 from that at 279 cm⁻¹ (55% Ni and 41% O). The lowest vibration that adds 0.1 or more is at 235 cm⁻¹ (49% Ni and 43% Ti), and adds 0.23. The polar vibrations' mean frequency, weighted by what each adds and taken over inverse squares, is 334 cm⁻¹.", "Optical vibrations at Γ, without the longitudinal shift, run from 192 to 726 cm⁻¹, and number 27. The lowest one's kinetic energy is 82% Ni and 17% Ti, and the highest one's 99% O. With the field that a long polar wave brings, the highest frequency in any direction is 796 cm⁻¹, and that vibration's kinetic energy is 69% O and 29% Ti."]}, "run_times": {"this_calculation": ["Our DFT code, PBE0 DFPT Γ-point phonons with their ground state (20 atoms, 25 k-points, spin-polarised): 45 min on 32 vCPUs (Intel Xeon).", "Our DFT code, PBE0 single point (20 atoms, 25 k-points, spin-polarised): 71 s on 16 vCPUs (Intel Xeon).", "Our DFT code, PBE0 DFPT permittivity and Born charges with their ground state (20 atoms, 25 k-points, spin-polarised): 9.4 min on 32 vCPUs (Intel Xeon).", "Together these used 29 vCPU-hours."]}}